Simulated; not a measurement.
{"formula": "Ca3FeAlSi3O12", "space_group": "Ia-3", "property": "band gap", "method": {"name": "HSE06, without phonons or spin–orbit coupling", "program": "dft", "known_error": "In our tests on 44 magnetic insulators of 3d metals, HSE06 missed the measured gap, mostly an edge of absorption, by 0.7 eV on average, and was usually too wide."}, "notes": ["Whether the gap is direct is judged in the zone of the magnetic cell, which is twice as large as the crystal's primitive cell and folds its bands.", "Excitations within a partly filled d shell can absorb light far below this gap.", "The remaining notes are on the crystal's structure and ground state.", "r²SCAN+U can choose the wrong magnetic order, or give one to a crystal that really has none."], "structure": {"cell": {"a": 11.958}, "sites": [["Ca", "24d", 0.1226, 0, 0.25], ["Fe", "8a", 0, 0, 0], ["Al", "8b", 0.25, 0.25, 0.25], ["Si", "24d", 0.3707, 0, 0.25], ["O", "48e", 0.0423, 0.0494, 0.6555], ["O", "48e", 0.0985, 0.2054, 0.2855]], "relaxed_in": "r²SCAN+U (U = 2.5 eV on Fe)", "starting_structure": "a calculated one from the Materials Project"}, "values": {"band_gap_eV": 4.13, "gap_type": "direct", "least_direct_gap_eV": 4.13, "sizes_of_the_largest_moments_within_atomic_spheres_μB": {"Fe": 4.09}}, "ground_state": {"method": "r²SCAN+U", "program": "dft", "energy_above_hull_meV_per_atom": 3, "band_gap_eV": 3.02, "magnetic_order": "antiferromagnetic"}, "run_times": {"this_property": ["HSE06 single point with band energies (160 atoms, 4 k-points, bands at 2 k-points, spin-polarised): 2.4 min on 32 vCPUs (AMD EPYC)."]}}